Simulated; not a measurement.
{"formula": "HfRh4Zn3", "space_group": "R-3m", "property": "Bader charges", "method": {"name": "r²SCAN, with Bader's analysis of the density", "program": "our DFT code", "known_error": "In our tests on over 100 crystals, our DFT code's and VASP's mean charges of an element differed by 0.01 e in the median, and by about 0.3 e at most, in perchlorates, where our DFT code's match a calculation with all the electrons."}, "notes": ["Sites are numbered by element in the order of the structure's list, and are given only where an element's atoms differ by 0.05 e or more.", "A Bader charge is not an oxidation state: in a salt it's usually smaller, and in an alloy it also counts how the atoms share the space.", "Our own script averages the atoms' charges, and gives any maximum of the density on a bond between two like atoms of a non-metal or metalloid to those atoms.", "Electrons between the atoms, as in an electride, count as an atom's unless the density has a maximum there.", "The values leave out spin–orbit coupling."], "values": {"mean_charges_e": {"Hf": 1.75, "Rh": -0.73, "Zn": 0.39}, "charges_of_unlike_sites_e": {"Rh1": -0.61, "Rh2": -0.85, "Zn1": 0.43, "Zn2": 0.37}, "mean_basin_volumes_Å3": {"Hf": 11.7, "Rh": 17.2, "Zn": 11.1}}, "structure": {"cell": {"a": 4.325, "c": 21.048}, "sites": [["Hf", "3a", 0, 0, 0], ["Rh", "6c", 0, 0, 0.1268], ["Rh", "6c", 0, 0, 0.3778], ["Zn", "3b", 0, 0, 0.5], ["Zn", "6c", 0, 0, 0.2492]], "relaxed_in": "r²SCAN", "starting_structure": "a calculated one from the Alexandria database"}, "ground_state": {"method": "r²SCAN", "program": "our DFT code", "energy_above_hull_meV_per_atom": 16, "magnetic_order": "none"}, "notes_on_the_results": {"notes": ["The remaining notes are on the crystal's structure and ground state.", "The crystal lies 16 meV per atom above another structure of this formula, one from OQMD in space group P4/mmm."]}, "run_times": {"this_property": ["Our DFT code, r²SCAN single point with Bader charges (8 atoms, 864 k-points): 30 s on 4 vCPUs (AMD EPYC)."]}}